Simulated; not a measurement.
{"formula": "LiMnO2", "space_group": "Pmmn", "property": "lattice thermal conductivity", "of": {"temperature_K": 300}, "method": {"name": "the phonons' Boltzmann equation with three-phonon, four-phonon and isotope scattering but none by spins, and wave-like tunnelling between branches, on forces from r²SCAN+U", "program": "The DFT code, phono3py 4.13 and FourPhonon 1.3, with our own scripts for the force constants", "known_error": "In our tests near 300 K, some in PBEsol, crystals that were too anharmonic for this method or had imaginary modes came out at 0.3 to 4 times the measured value."}, "notes": ["An element's sites are numbered in the order in which the structure lists them.", "Wavevectors q are in the reciprocal axes of the conventional cell.", "The remaining notes are on the crystal's structure and ground state.", "A real form can lie above another if it is made at high pressure or temperature. DFT can also misrank two forms, as r²SCAN puts rutile above anatase, and hcp Co above bcc.", "In our tests on oxides, the gap in r²SCAN with a U missed measured ones by 0.5 eV on average, and was about as often too wide as too narrow.", "r²SCAN+U can choose the wrong magnetic order, or give one to a crystal that really has none."], "caution": "Some of these results are doubtful; see the notes after them.", "values": {"conductivity_W_per_m_K": null}, "structure": {"origin_choice": 2, "cell": {"a": 2.81, "b": 4.575, "c": 5.731}, "sites": [["Li", "2a", 0.25, 0.25, 0.1169], ["Mn", "2a", 0.25, 0.25, 0.6354], ["O", "2b", 0.25, 0.75, 0.1402], ["O", "2b", 0.25, 0.75, 0.6]], "relaxed_in": "r²SCAN+U (U = 1.7 eV on Mn)", "starting_structure": "a measured one from the Crystallography Open Database"}, "ground_state": {"method": "r²SCAN+U", "program": "dft", "energy_above_hull_meV_per_atom": 10, "magnetic_order": "antiferromagnetic"}, "notes_on_the_results": {"notes": ["The conductivity isn't settled, since at 300 K the calculated widths of its phonons are on average 17.0% of their frequencies, counting none as over 100%, and we trust this perturbation theory only up to 8%. Without four-phonon scattering, whose calculated rates are unsure once they are so high, the mean width would be 5.1%. The fitted force constants give no imaginary phonon.", "The solution itself came to 4.37 W/(m K), as a mean over directions. That and the figures below may be far off, and count as no values. In our tests, crystals that were too anharmonic mostly came out at 0.4 to 0.9 times their measured conductivities, but CuI at 4 times. The force constants were fitted to the forces in 68 randomly displaced supercells, with Born charges found by perturbation theory with PBEsol+U, on the crystal as relaxed in that, with a U of 3.9 eV on Mn.", "By direction, the solution came to 7.73 W/(m K) along a, 3.33 along b and 2.06 along c.", "The forces are those of the antiferromagnetic state that was calculated, at 0 K. Its spins or orbitals then have less symmetry than the crystal, so the fit averages the force constants over their domains, and misses the harmonic forces by 2.6%. Heat that the spins carry is left out, and so is their scattering of phonons. That scattering would lower the lattice's part, above all where the spins are disordered. In our test at 300 K, MnF₂, MnO and MnTe, and NiO and Fe₂O₃ with a U, came out at 0.7 to 1.4 times their measured conductivities, but Cr₂O₃ at 3.4 times.", "The heat capacity is 3.45 MJ/(m³ K). In displacements as large as classical thermal motion's, the cubic forces are 15% of the harmonic ones. The strongest bonds set that figure, which says little of a loosely held atom. Over all the modes, most of which carry little heat, the phonons' widths are on average 17.0% of their frequencies, and would be 5.1% without four-phonon scattering. Four-phonon collisions make 25% of the scattering of those that carry the heat.", "Half of the heat is carried by phonons below 225 cm⁻¹, and nine tenths below 524, in a spectrum that reaches 729. Half is carried by free paths of over 3.7 nm, in modes that hold 3.2% of the heat capacity. Half is carried by phonons that are faster than 3.8 km/s, and half by those that live longer than 0.93 ps. These medians follow whichever modes still carry the heat, so more scattering can raise them. Those figures are of the mean over directions. In the worst one, half of the heat is carried by modes that hold 0.74% of the heat capacity, and the carriers' velocities have a median component that way of 2.4 km/s, and their lifetimes a median of 1.2 ps. In the best, those are 3.7%, 3.3 km/s and 0.80 ps.", "By frequency, in steps of 100 cm⁻¹ from zero, the shares of the heat are 30, 13, 24, 11, 9 and 8%, with 4% above 600. By branch, counted from the lowest at each wavevector, the first 6 carry 10, 20, 6, 1, 6 and 4%, and the other 18 together 51%.", "These are the 8 modes with the largest shares of the heat on this mesh of 1,071 wavevectors, each with its number of equivalent wavevectors, its frequency, speed and lifetime, and their joint share: branch 2 at q = (1/17, 1/9, 1/7), ×8, 68 cm⁻¹, 5.0 km/s, 14 ps, 5.7%; branch 1 at q = (0, 1/9, 0), ×2, 34 cm⁻¹, 4.2 km/s, 59 ps, 5.5%; branch 2 at q = (0, 1/9, 0), ×2, 35 cm⁻¹, 4.2 km/s, 28 ps, 2.7%; branch 3 at q = (0, 1/9, 1/7), ×4, 78 cm⁻¹, 6.4 km/s, 4.8 ps, 1.8%; branch 2 at q = (1/17, 2/9, 1/7), ×8, 89 cm⁻¹, 4.5 km/s, 5.8 ps, 1.5%; branch 2 at q = (2/17, 1/9, 1/7), ×8, 86 cm⁻¹, 4.9 km/s, 4.4 ps, 1.4%; branch 3 at q = (1/17, 1/9, 0), ×4, 81 cm⁻¹, 8.3 km/s, 1.8 ps, 1.1%; branch 2 at q = (1/17, 1/9, 0), ×4, 43 cm⁻¹, 4.0 km/s, 7.8 ps, 1.1%. The modes nearest Γ also stand for the longer waves that the mesh misses, so their shares, and those of the lowest frequencies, depend on the mesh. The four-phonon rates are sampled at random, so the lifetime and share of a mode that is scattered mostly that way can be far off.", "It would be 97% higher without four-phonon scattering, 1% higher with one isotope of each element, and 1% lower by relaxation times, which treat every collision as resisting the flow. The rise without four-phonon scattering is more than those collisions' share suggests, partly since it rests on modes with little other scattering, which are sampled coarsely. Tunnelling between modes gives 15% of it, or 0.63 W/(m K), which is left out of the shares of the heat above. Our own correction for the longest sound waves, which phono3py's mesh samples poorly, gives 7% of the conductivity. In grains of 100 nm, whose walls scatter every phonon, it is 3.83 W/(m K), or 88% as much. That includes 0.64 W/(m K) of tunnelling, which was calculated again with the walls' scattering added to the modes' widths. Of the heat in those grains, tunnelling aside, half is carried below 245 cm⁻¹ and nine tenths below 535, and the lowest three branches carry 29%. With tunnelling, the conductivity within such a grain is 7.25 W/(m K) along a, 2.43 along b and 1.82 along c. Tunnelling isn't calculated again for the mean values without four-phonon scattering and with one isotope of each element, but is held at 0.63 W/(m K).", "By the fitted force constants, the lowest optical mode at Γ is 92 cm⁻¹, moving the atoms mostly along b, with 65% of its kinetic energy on Li and 35% on O (35% on O1); and the lowest mode of the waves that double the cell, at q = (0, 0, 1/2), is 37 cm⁻¹, moving the atoms mostly along b, with 57% of its kinetic energy on Li and 42% on O (41% on O1). Under 40 cm⁻¹ the fit can be off by tens of cm⁻¹, and can hide a weak instability. A mode can be low because its atoms are heavy, so these shares needn't show which atom is held most loosely.", "At 300 K its phonons are strongly damped. Heat then also shifts their frequencies, which is left out, and can change the value by a third or more.", "A separate calculation of its harmonic spectrum, by frozen waves, found no imaginary mode at its own wavevectors.", "The remaining notes are on the crystal's structure and ground state.", "The crystal lies 10 meV per atom above another structure of this formula, one built by analogy with a form of LiDyO₂, in space group P2_1/c."]}, "run_times": {"this_property": ["Drawing of randomly displaced supercells: 2 s on 4 vCPUs (AMD EPYC).", "r²SCAN+U single point, 72 runs (spin-polarised): from 14 s (48 atoms, 12 k-points) to 68 s (80 atoms, 24 k-points) on 16 vCPUs (AMD EPYC), summing to 34 min.", "PBEsol+U single point, 4 runs (16 atoms, spin-polarised): from 7 s (32 k-points, light settings) to 10 s (60 k-points) on 4 vCPUs (AMD EPYC), summing to 32 s.", "PBEsol+U single point (16 atoms, 256 k-points, spin-polarised): 9 s on 16 vCPUs (AMD EPYC).", "PBEsol+U search for the lowest filling of the orbitals, 2 runs (16 atoms, 20 k-points, spin-polarised, light settings): 4 s each on 4 vCPUs (AMD EPYC).", "PBEsol+U relaxation (16 atoms, 60 k-points, spin-polarised, 5 steps): 10 s on 16 vCPUs (AMD EPYC).", "PBEsol+U single point with band energies, 2 runs (16 atoms, 256 k-points, spin-polarised): 10 s (bands at 32 k-points) and 16 s (bands at 124 k-points) on 16 vCPUs (AMD EPYC).", "PBEsol+U DFPT permittivity and Born charges with their ground state (16 atoms, 5×5×5 k-mesh, further k-points of its own for the field's response, spin-polarised): 28 s on 16 vCPUs (AMD EPYC).", "phono3py and FourPhonon, phonon Boltzmann transport with three-phonon scattering and randomly sampled four-phonon processes, after a fit of force constants to given forces (8 atoms, 1,071 three-phonon q-points): 2.6 min on 16 vCPUs (AMD EPYC).", "Together these used 10 vCPU-hours."]}}